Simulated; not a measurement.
{"formula": "Fe3Rh4", "space_group": "I4/mmm", "property": "optical response and colour of a metal", "method": {"name": "r²SCAN", "program": "dft", "known_error": "In our tests on 21 metals, its reflectance near 633 nm missed the measured one by 4 percentage points in the median, but by 19 to 28 in copper, TiN and AuAl₂, and in an earlier test by 38 in VN."}, "notes": ["The spectrum is that of independent particles, without local fields or spin–orbit coupling. The free electrons' damping isn't calculated, but taken as 0.1 eV. The transitions between bands are smeared by 0.1 eV, and their lifetimes, which would smooth peaks and dips, are left out.", "A reflectance is a flat surface's at normal incidence, and the colour is that of its mirror reflection in daylight. They and ε are means over polarisations. The film is free-standing and has that mean ε, and the sunlight is AM1.5G. The sphere is far smaller than the wavelength, and a value for a range is a mean over photon energy.", "These are the figures of the magnetic order that is given, and can change much with that order. The plasma energy and colour can be far off if the moments are false.", "The lowest plasmon is taken as the first energy at which ε₁ rises through zero with an ε₂ under 2, or under 5 if that zero is sharp. The strongest peak of energy loss can lie far higher. Over 8 eV ε₁ often grazes zero, so the plasmon can be many eV wide, and another zero could have counted. Its energy hasn't been tested against measurement.", "The remaining notes are on the crystal's structure and ground state.", "r²SCAN puts the magnetic metals Cr, Fe and Co too low in energy beside many of their compounds, so one that has been made can seem unstable, most of all where that element is among its competing phases.", "r²SCAN can give a metal moments that are too large, or that the real one lacks, and can choose the wrong order."], "caution": "The crystal's structure or ground state is in some doubt; see the notes after the results.", "values": {"unscreened_plasma_energy_of_free_electrons_eV": 5.25, "least_unscreened_plasma_energy_over_polarisations_eV": 4.32, "polarisation_of_plasmon_and_onset": "across c", "lowest_plasmon_eV": 8.81, "interband_onset_eV": null, "reflectance_percent": {"450 nm": 58, "550 nm": 60, "633 nm": 65, "650 nm": 65}, "permittivity_at_633_nm": {"ε1": -8.3, "ε2": 27}, "interband_ε2": {"0.5 eV": 46, "0.75 eV": 45, "1 eV": 49, "1.25 eV": 47, "1.5 eV": 42, "2 eV": 25, "3 eV": 20, "5 eV": 6.7}, "plasmonic_quality_−ε1/ε2_at_633_nm": 0.31, "colour_CIELAB": {"L*": 82, "a*": 2, "b*": 2, "C*": 3}, "sunlight_absorbed_by_an_opaque_piece_percent": 35, "daylight_through_a_10_nm_film_percent": 18, "width_of_hyperbolic_range_eV": 0.0, "absorption_of_a_small_sphere_in_water_um2_per_um3": {"400 to 700 nm": 12, "700 to 1350 nm": 3.3}, "mean_interband_ε2_from_800_to_2500_nm": 45}, "structure": {"cell": {"a": 2.943, "c": 21.799}, "sites": [["Fe", "2a", 0, 0, 0], ["Fe", "4e", 0, 0, 0.2837], ["Rh", "4e", 0, 0, 0.1506], ["Rh", "4e", 0, 0, 0.4327]], "relaxed_in": "r²SCAN", "starting_structure": "a calculated one from the Alexandria database"}, "ground_state": {"method": "r²SCAN", "program": "dft", "energy_above_hull_meV_per_atom": 101, "magnetic_order": "ferromagnetic"}, "notes_on_the_results": {"notes": ["The free electrons' plasma energy is 5.25 eV (5.7 across c and 4.3 along c). The plasmon is given for light polarised across c, where the crystal conducts best. With the transitions between bands, the lowest plasmon lies at 8.81 eV, where that polarisation's ε₁ rises through zero and ε₂, with the free electrons' part, is 2.0.", "Up to 8 eV, the mean ε₂ of the transitions between bands has a local peak of 50 at 1.0 eV. For light polarised across c, the ε₂ of the transitions between bands is already over 1 at 0.3 eV, the lowest energy that is looked at, so no onset is given. A clear window, in which it stays under 1 just above the plasmon, is looked for only where the plasmon lies under 5 eV.", "At 633 nm, depending on the polarisation, it reflects 67% across c and 61% along c, a contrast of 6 points.", "The absorption of a small sphere of it in water has no strong, clear peak between 0.5 and 5 eV, but rises to 76 μm² per μm³ by 5 eV. The sphere's plasmon needs ε₁ near −3.5 and a small ε₂.", "From 0.87 eV to 1.34 eV, ε₁ is negative for one polarisation and positive for another, and that is the widest of several such stretches. But to count as hyperbolic it has to be larger in size than ε₂ in both, and no such range is 0.05 eV wide. Within that stretch it comes nearest at 1.26 eV, where ε is −4.6 + 51i across c and 3.9 + 43i along c.", "The remaining notes are on the crystal's structure and ground state.", "The crystal's relaxation moved far from the starting structure.", "The ground state leaves out spin–orbit coupling, which is strong on Rh, and can change or remove the moments, and with them the order and any gap."]}, "run_times": {"this_property": ["r²SCAN single point with independent-particle optics (7 atoms, 1,152 k-points, 133 bands, k·p interpolation between the k-points, spin-polarised): 4.2 min on 4 vCPUs (Intel Xeon)."]}}